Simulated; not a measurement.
{"formula": "Nb14InSn", "space_group": "Cmmm", "property": "Mössbauer parameters", "of": {"nucleus": "119Sn"}, "method": {"name": "r²SCAN", "program": "dft", "known_error": "In our tests its isomer shifts missed 27 measured ones by 0.12 mm/s on average, and its splittings were typically a quarter off, and too large for tin(II)."}, "notes": ["The parameters are for atoms at rest. Velocities are for the γ ray of 23.87 keV. The splitting has the sign of eQVzz, for the excited level's tabulated quadrupole moment Q of −132 mb (Stone, IAEA, INDC(NDS)-0833, 2021).", "The isomer shift is against CaSnO₃ or SnO₂, from the density at the nucleus by a straight line that is fitted to the measured shifts of 27 sites. How well it ranks similar crystals hasn't been tested.", "Spin–orbit coupling is left out, which can move the gradients at and beside In and Sn. In our tests it moved some heavy elements' by next to nothing, and Bi's in Bi₂Se₃ by over half."], "structure": {"cell": {"a": 6.878, "b": 9.279, "c": 9.215}, "sites": [["Nb", "2a", 0, 0, 0], ["Nb", "2b", 0.5, 0, 0], ["Nb", "4e", 0.25, 0.25, 0], ["Nb", "4f", 0.25, 0.25, 0.5], ["Nb", "8n", 0, 0.2493, 0.2566], ["Nb", "8o", 0.2501, 0, 0.2398], ["In", "2c", 0.5, 0, 0.5], ["Sn", "2d", 0, 0, 0.5]], "relaxed_in": "r²SCAN", "starting_structure": "a calculated one from the Alexandria database"}, "values": {"sites": {"Sn": {"isomer_shift_mm_per_s": 1.49, "quadrupole_splitting_mm_per_s": 0.34, "Vzz_1e21_V_per_m2": -3.98, "asymmetry": 0.32, "Vzz_axis": "along b"}}}, "ground_state": {"method": "r²SCAN", "program": "dft", "energy_above_hull_meV_per_atom": 28, "magnetic_order": "none"}, "notes_on_the_results": {"notes": ["By Löwdin's projections, Sn's valence shell holds 1.19 s and 2.96 p electrons, of which the p orbital along the axis of Vzz holds 1.02 electrons, and the two across it 0.97 each on average. These counts move charge from anions to cations, so they compare only between sites with like neighbours, and to about 0.03 electron. In our tests an imbalance of under 0.2 electron followed the gradient poorly. In a few test crystals an s electron was worth about +3.6 mm/s of shift, and a p electron −0.4."]}, "run_times": {"this_property": ["r²SCAN single point with electric field gradients, 2 runs (16 atoms): 19 s (294 k-points) and 34 s (847 k-points) on 16 vCPUs (Intel Xeon).", "r²SCAN single point (16 atoms, 768 k-points): 24 s on 16 vCPUs (AMD EPYC).", "Together these used 21 vCPU-minutes."]}}